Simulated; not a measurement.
{"formula": "La2Hf2O7", "space_group": "Fd-3m", "property": "the optical frequencies, with the atoms that move in each", "method": {"name": "lattice dynamics at Γ, starting from the crystal as relaxed in vdW-DF2", "program": "VASP 6.6.1", "run_in": "vdW-DF2", "as_run": ["VASP calculated the vibrations at Γ from displacements in vdW-DF2, for the relaxed crystal."], "in_general": "The harmonic frequencies at the zone centre of the primitive cell are calculated in the ground state's own method and magnetic order, for a metal or an insulator. They leave out the longitudinal shift, anharmonicity and the rest of the zone, so they can't show that a crystal is stable. Against 15 or more crystals' measurements, r²SCAN's and HSE06's highest frequency was typically 2 or 3% off, more if soft. Our DFT code gives the force constants, or VASP the forces on displaced atoms, from which our own scripts take them. The scripts impose the crystal's symmetry and the acoustic sum rule, and find the modes."}, "notes": ["VASP calculated the vibrations at Γ from displacements in vdW-DF2, for the relaxed crystal."], "values": {"lowest_optical_vibration_at_Γ_in_cm⁻¹": 48, "highest_vibration_at_Γ_without_the_longitudinal_shift_in_cm⁻¹": 715}, "structure": {"origin_choice": 2, "cell": {"a": 11.006}, "sites": [["La", "16c", 0, 0, 0], ["Hf", "16d", 0.5, 0.5, 0.5], ["O", "8a", 0.125, 0.125, 0.125], ["O", "48f", 0.4207, 0.125, 0.125]], "relaxed_in": "vdW-DF2", "starting_structure": "a calculated one from the Materials Project"}, "notes_on_the_results": {"notes": ["Optical vibrations at Γ in cm⁻¹, each with the element that has the largest share of its kinetic energy: 48 (×3, 98% La), 82 (×3, 48% La), 85 (×2, 71% La), 99 (×3, 95% Hf), 129 (×3, 84% La), 130 (×2, 47% O), 160 (×3, 62% Hf), 195 (92% Hf), 229 (×3, 100% O), 232 (×3, 98% O), 249 (86% La), 263 (×3, 98% O), 273 (×3, 55% O), 280 (×3, 100% O), 295 (×2, 100% O), 303 (×2, 51% O), 344 (×3, 93% O), 350 (88% O), 371 (×3, 100% O), 463 (100% O), 471 (×3, 96% O), 486 (×3, 100% O), 536 (×3, 99% O), 542 (×3, 100% O), 715 (×3, 100% O). In a polar crystal these are the transverse frequencies.", "Each element's frequency in cm⁻¹, if one of its atoms moved in every primitive cell, all in step, with the other atoms held, as a root mean square over sites and directions: La 137, Hf 165 and O 405. The root mean square of all the frequencies at Γ, with the three acoustic ones as zero, is 336 cm⁻¹."]}, "run_times": {"this_calculation": ["VASP, vdW-DF2 forces in one displaced cell for Γ phonons, 6 runs (22 atoms, 3×3×3 k-mesh): 3.1 to 8.7 min each on 16 vCPUs, summing to 37 min."]}}